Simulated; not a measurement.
{"formula": "LiV3Cl8", "space_group": "R-3m", "property": "Bader charges", "method": {"name": "r²SCAN+U+rVV10 (U = 1 eV on V), with Bader's analysis of the density", "program": "our DFT code", "known_error": "In our tests on over 100 crystals, our DFT code's and VASP's mean charges of an element differed by 0.01 e in the median, and by about 0.3 e at most, in perchlorates, where our DFT code's match a calculation with all the electrons."}, "notes": ["A Bader charge is not an oxidation state: in a salt it's usually smaller, and in an alloy it also counts how the atoms share the space.", "Our own script averages the atoms' charges, and gives any maximum of the density on a bond between two like atoms of a non-metal or metalloid to those atoms.", "Electrons between the atoms, as in an electride, count as an atom's unless the density has a maximum there.", "The remaining notes are on the crystal's structure and ground state.", "r²SCAN+U+rVV10 can choose the wrong magnetic order, or give one to a crystal that really has none."], "caution": "The crystal's structure or ground state is in some doubt; see the notes after the results.", "structure": {"cell": {"a": 7.179, "c": 17.241}, "sites": [["Li", "3a", 0, 0, 0], ["V", "9e", 0.5, 0, 0], ["Cl", "6c", 0, 0, 0.2529], ["Cl", "18h", 0.1613, 0.8387, 0.5894]], "relaxed_in": "r²SCAN+U+rVV10 (U = 1 eV on V)", "starting_structure": "a guess, made by putting other elements into another crystal's structure, and relaxing or resizing it with learned potentials"}, "values": {"mean_charges_e": {"Li": 0.91, "V": 1.56, "Cl": -0.7}, "mean_basin_volumes_Å3": {"Li": 3.5, "V": 10.5, "Cl": 27.6}}, "ground_state": {"method": "r²SCAN+U+rVV10", "program": "our DFT code", "energy_above_hull_meV_per_atom": 0, "magnetic_order": "ferromagnetic", "kind_of_order_is_decided_in_this_method": false}, "repeats": [{"of": "Bader's analysis", "report": ["The program critic2 divided VASP's r²SCAN+U+rVV10 density of our DFT code's structure among the atoms by Bader's method.", "VASP can't search for the lowest filling of the d orbitals, so it was started from the one that our DFT code found, and kept that.", "Bader charges, in e, as each element's mean: Li +0.91, V +1.56 and Cl −0.70."]}], "notes_on_the_results": {"notes": ["The remaining notes are on the crystal's structure and ground state.", "The crystal's relaxation began in space group C2/m with 12 atoms in the primitive cell, and ended within 0.03 Å of the higher symmetry of space group R-3m.", "The magnetic order is undecided, since the lowest states are too close to rank with confidence.", "The ground state's Fermi level lies about 0.2 eV below a gap of about 2.4 eV, with 1 hole between them for every 12 atoms.", "The crystal comes out as a metal with its U, which suits insulators: a U favours moments, and an order of charges or orbitals that would open a gap can be missed."]}, "run_times": {"this_property": ["Our DFT code, r²SCAN+U+rVV10 single point with Bader charges (12 atoms, 8×8×8 k-mesh, spin-polarised): 24 s on 16 vCPUs (AMD EPYC)."]}}